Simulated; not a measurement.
{"formula": "TaNi2Pt5", "space_group": "Pbam", "property": "altermagnetism and spin splitting", "method": {"name": "r²SCAN", "program": "dft", "known_error": "Its classing of a given order agreed with a second analysis for all 137 antiferromagnets in our tests, so it is as sure as the calculated order and structure."}, "notes": ["The values leave out spin–orbit coupling.", "The remaining notes are on the crystal's structure and ground state.", "r²SCAN can give a metal moments that are too large, or that the real one lacks, and can choose the wrong order."], "values": {"is_altermagnet": false, "largest_spin_moment_within_a_sphere_μB": 0.57, "best_other_order_less_best_altermagnet_meV_per_magnetic_atom": -18}, "structure": {"cell": {"a": 5.46, "b": 10.981, "c": 3.85}, "sites": [["Ta", "2a", 0, 0, 0], ["Ni", "4h", 0.2453, 0.3761, 0.5], ["Pt", "2c", 0, 0.5, 0], ["Pt", "4g", 0.0124, 0.7588, 0], ["Pt", "4h", 0.2456, 0.1196, 0.5]], "relaxed_in": "r²SCAN", "starting_structure": "a calculated one from the Alexandria database"}, "ground_state": {"method": "r²SCAN", "program": "dft", "energy_above_hull_meV_per_atom": 58, "magnetic_order": "antiferromagnetic"}, "notes_on_the_results": {"notes": ["In the calculated order, spins are opposed in all of the Ni–Ni pairs at 3.82 Å and in all at 3.85 Å. The real crystal's pattern can be another.", "It isn't an altermagnet, since a translation takes one spin's atoms to the other's, which makes the two spins' bands the same at every k-point. Of the orders that were searched, the best altermagnet lies 18 meV per Ni higher. That compares the best order of each sort on the structure and k-points of the search's rougher runs, and so leaves out what each gains by relaxing."]}}